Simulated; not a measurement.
{"material": "amorphous Ge₄₂Se₅₈", "family": "infrared chalcogenide glasses", "design": {"base": "Se", "second": "Ge", "second_percent": 42, "third": null, "third_percent": 0, "fourth": null, "fourth_percent": 0}, "nominal_atomic_percent": {"Ge": 42.0, "Se": 58.0}, "method": "A learned potential (a NEP) cooled 6 melts of about 100 atoms (starting temperature 1200 K) at 0.7 K/ps, under 0.3 GPa, and another, PET-MAD, annealed them. r²SCAN+rVV10 then relaxed each glass's atoms and volume at 0 K. The melts were cooled under a load, which was chosen to bring six trial glasses near their measured densities. So fast a quench leaves more disorder than a real glass has, and the composition may really crystallise or unmix. VASP then calculated the cells in r²SCAN+rVV10 at one k-point, without spin. A cell counts as relaxed if no force is over 0.15 eV/Å. A learned potential proposes how the ions follow a strain or a field, and directions in which it slides are pinned. That can leave one cell's modulus a fifth too high. The moduli are Voigt's averages, an upper bound. Neighbours are counted within 0.4 Å of the sum of their covalent radii but not across four-membered rings, and their means are over the atoms. The mean bond length averages each kind of bond's median. The formation energy is from the elements' crystals and molecules, whose runs had their own cutoff and k-meshes, with no correction. The electrons' responses are plain r²SCAN's. The spectrum is of independent electrons on a finer mesh, with the empty bands raised by HSE06's shift. Tauc's line is fitted where α is 100,000 to 400,000 per cm. The index is at 1550 nm, from that spectrum alone. The index leaves out the defects' absorption, below the Tauc gap or under 0.25 eV in r²SCAN. A nearly gapless cell's index can be a fifth from the others'.", "check_against_measurements": {"summary": "Against measurements on chalcogenide films and glasses, this method's mean error, and its root-mean-square error in a change, were: density 3% low and 4% (32 cases, and 1 with no value); Young's modulus 14% low and 20% (32 cases); index 7% high and 11% (18 cases); dielectric constant κ 4% high and 24% (8 cases, and 2 with no value); Tauc gap 22% low and 29% (27 cases). Over amorphous materials of all sorts, they were 1% high and 2% for 50 bond lengths, and 1% high and 13% for 53 coordination numbers. Between like materials the Tauc gap did no better than predicting no change. There were too few cases to judge dielectric constant κ. No formation energy or thermal conductivity was compared.", "properties": {"density": {"bar": "met", "least_change_taken_as_resolved": "10%"}, "Young's modulus": {"bar": "missed, with an error in a change of 20%, against a bar of 13% and 44% for predicting no change", "least_change_taken_as_resolved": "22%"}, "refractive index": {"bar": "missed, with an error in a change of 11%, against a bar of 3.5% and 22% for predicting no change", "least_change_taken_as_resolved": "13%"}, "mean bond length": {"bar": "missed, with an error in a change of 2.7% among films, against a bar of 2% and 22% for predicting no change", "least_change_taken_as_resolved": "4%"}, "mean coordination number": {"bar": "missed, with an error in a change of 13% (15% among films), against a bar of 10% and 69% for predicting no change", "least_change_taken_as_resolved": "17%"}}, "failed": {"Tauc gap, between like materials": "an error in a change of 29%, against a bar of 9% and 24% for predicting no change"}}, "remarks": ["Tauc's line is fitted to the cells' mean r²SCAN spectrum of independent electrons, raised by that much, where α is 100,000 to 400,000 cm⁻¹."], "density_g_per_cm3": {"mean": 4.529, "standard_error": 0.017, "cells": 6}, "youngs_modulus_gpa": {"mean": 22.251, "standard_error": 0.807, "cells": 6}, "refractive_index": {"mean": 2.886, "standard_error": 0.035, "cells": 4}, "static_dielectric_constant": {"mean": 14.056, "standard_error": 0.726, "cells": 4}, "tauc_gap_ev": {"mean": 1.278, "standard_error": 0.034, "cells": 4}, "mean_coordination": {"mean": 2.82, "standard_error": 0.007, "cells": 6}, "mean_bond_length_angstrom": {"mean": 2.43, "standard_error": 0.005, "cells": 6}, "formation_energy_ev_per_atom": {"mean": -0.168, "standard_error": 0.002, "cells": 6}, "reuss_lower_bound_on_youngs_modulus_gpa": 18.864, "neighbours": {"Ge": {"Ge": {"number": 0.389, "median_distance_angstrom": 2.545}, "Se": {"number": 3.163, "median_distance_angstrom": 2.423}}, "Se": {"Ge": {"number": 2.29, "median_distance_angstrom": 2.423}}}, "spectrum": {"note": "Near and below the gap it includes the defect states that so fast a quench leaves.", "photon_energy_ev": [0.3, 0.8, 1.3, 1.8, 2.3, 2.8, 3.3, 3.8, 4.3], "epsilon_2": [0.0, 0.0, 0.105, 1.797, 3.81, 5.556, 6.932, 8.453, 9.549]}, "notes_on_the_results": {"remarks": ["HSE06's highest filled and lowest empty levels at Γ, which may be a defect's, lie 1.37, 1.63, 1.35, 1.33 eV apart in the cells. It puts the six levels on each side of the gap 0.46 eV further apart, on average, than r²SCAN does.", "The cells' own indices are 2.850, 2.820, 2.980, 2.892, and those cells' mean density is 4.525 g/cm³."]}, "run_times": ["melt and quench on a learned NEP in LAMMPS, and an anneal on PET-MAD-S 1.6, 6 runs (100 atoms): 879 to 1,271 s each on 4 vCPUs (AMD EPYC).", "r²SCAN+rVV10 relaxation in VASP, 6 runs (100 atoms): 599 to 1,491 s each on 16 vCPUs (AMD EPYC, Intel Xeon).", "r²SCAN response to a field in VASP, 4 runs (100 atoms): 952 to 1,137 s each on 16 vCPUs (Intel Xeon).", "r²SCAN+rVV10 force constants in VASP, 4 runs (100 atoms): 426 to 960 s each on 16 vCPUs (AMD EPYC, Intel Xeon).", "r²SCAN+rVV10 elastic constants in VASP, 6 runs (100 atoms): 595 to 1,159 s each on 16 vCPUs (AMD EPYC, Intel Xeon).", "HSE06 levels in VASP, 4 runs (100 atoms): 144 to 221 s each on 16 vCPUs (AMD EPYC, Intel Xeon).", "r²SCAN optical spectrum in VASP, 4 runs (100 atoms): 330 to 411 s each on 16 vCPUs (Intel Xeon)."]}